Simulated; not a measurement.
{"formula": "ScHf2Co2", "space_group": "P4/mbm", "property": "magnetic moments under pressure", "method": {"name": "r²SCAN, from cells of slightly less and more volume with the shape and atoms relaxed, at 0 K", "program": "dft", "known_error": "In our tests of r²SCAN on three strongly magnetic metals, the net moment's fall with pressure was within 12% of the measured one in two of them, but three times too small in YFe₂, and in 29 crystals whose d ln m/d ln V was 1 or more, another meta-GGA found no magnetic order in half, and typically differed by a factor of two in the rest."}, "notes": ["The values leave out spin–orbit coupling.", "The remaining notes are on the crystal's structure and ground state.", "r²SCAN puts the magnetic metals Cr, Fe and Co too low in energy beside many of their compounds, so one that has been made can seem unstable, most of all where that element is among its competing phases.", "r²SCAN can give a metal moments that are too large, or that the real one lacks, and can choose the wrong order."], "structure": {"cell": {"a": 7.336, "c": 3.205}, "sites": [["Sc", "2a", 0, 0, 0], ["Hf", "4h", 0.158, 0.658, 0.5], ["Co", "4g", 0.3656, 0.8656, 0]], "relaxed_in": "r²SCAN", "starting_structure": "a calculated one from the Alexandria database"}, "values": {"log_moment_slope_with_log_volume": 2.4, "hydrostatic_bulk_modulus_GPa": 119}, "ground_state": {"method": "r²SCAN", "program": "dft", "energy_above_hull_meV_per_atom": 161, "magnetic_order": "antiferromagnetic"}, "notes_on_the_results": {"notes": ["With 2% less and more volume (steps of 0.02 in ln V), and the shape and atoms relaxed, in the same magnetic order, the pressure changes by +2.47 and −2.28 GPa, which is a bulk modulus of 119 GPa. Each 1% of volume changes a by 0.31% and c by 0.38%.", "The integral of the spin density's size, which is 0.68 μB per atom, changes by −4.90% when squeezed and by +4.69% when stretched, so d ln m/d ln V is 2.40."]}, "run_times": {"this_property": ["r²SCAN relaxation in a fixed cell, 7 runs (10 atoms, 500 k-points, spin-polarised): from 38 s (1 step) to 1.8 min (4 steps) on 16 vCPUs (Intel Xeon), summing to 7.5 min."]}}